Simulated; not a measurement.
{"formula": "BaCu(SO4)2", "space_group": "P-1", "property": "magnetic ground state among collinear orders", "method": {"name": "r²SCAN", "program": "dft", "known_error": "On insulators without a U in our tests, it told rightly whether a magnet has a net moment or is an antiferromagnet in 124 of 135, missed measured ordered moments by 0.4 μB on average, and gave an order to 9 of 22 that really have none. Its competing phases and elements may have used one too. Put on one zero, their energies agreed within 0.13 meV per atom in nine of ten, but about one magnetic run in fifty ended in another state."}, "notes": ["The moments are spins alone, and a site's is that within a sphere whose radius is about 0.4 of its atom's shortest bond.", "A label such as O2 counts that element's sites, in the structure's order."], "caution": "Some of these results are doubtful; see the notes after them.", "values": {"magnetic_order": "antiferromagnetic", "kind_of_order_is_decided_in_this_method": true, "net_moment_μB_per_formula_unit": 0.0, "site_moments_μB": {"Cu": [0.74, -0.74], "O2": [0.04, -0.04], "O1": [0.04, -0.04]}, "list_of_orders_from_another_structure_or_filling": [{"order": "the ground state's order (spins opposed in 2/3 of the Cu–Cu pairs at 4.87 Å and 2/3 at 7.88 Å)", "energy_meV_per_magnetic_atom": -72}, {"order": "spins opposed in 2/3 of the Cu–Cu pairs at 4.87 Å and 1/3 at 7.88 Å", "energy_meV_per_magnetic_atom": -72}, {"order": "parallel spins", "energy_meV_per_magnetic_atom": 0}, {"order": "spins opposed in none of the Cu–Cu pairs at 4.87 Å and all at 7.88 Å", "energy_meV_per_magnetic_atom": 0.6}]}, "structure": {"cell": {"a": 4.765, "b": 4.898, "c": 7.852, "alpha": 87.91, "beta": 72.66, "gamma": 61.83}, "sites": [["Ba", "1a", 0, 0, 0], ["Cu", "1g", 0, 0.5, 0.5], ["S", "2i", 0.4954, 0.2619, 0.7283], ["O", "2i", 0.1763, 0.7396, 0.3343], ["O", "2i", 0.2421, 0.5195, 0.6612], ["O", "2i", 0.3725, 0.3291, 0.9281], ["O", "2i", 0.4658, 0.0424, 0.3197]], "relaxed_in": "r²SCAN", "starting_structure": "a calculated one from the Alexandria database"}, "ground_state": {"method": "r²SCAN", "program": "dft", "energy_above_hull_meV_per_atom": 28}, "notes_on_the_results": {"notes": ["By their coarse meshes of k-points, the list's energies can be several meV off.", "The crystal's relaxation began in space group R-3 with 12 atoms in the primitive cell, and didn't keep that symmetry.", "Spins are opposed in all of the Cu–Cu pairs at 4.76 Å and in none at 4.90 Å. The spins form alternating (100) layers, 4.0 Å apart.", "This is the lowest state found from seven collinear starts. The list's distances and energies, per Cu, are from rougher runs with fewer k-points, on the structure to which parallel spins first relaxed. With the two compared states relaxed and with the full k-points, this state lies 0.7 meV per Cu below parallel spins. The list leaves out the state without moments, which lies at +312. In the list, the states at 0 and +0.6 are metals.", "The starting structure's symmetry leaves electrons in a partly filled degenerate level, which this order's lower symmetry splits. Parallel spins weren't found with the same distortion, so the small difference between the two may hold more than a coupling of the spins.", "The list is from before parallel spins gained 284 meV per Cu, so its differences hold much of that gain, and aren't couplings of the spins.", "Without a U, the gap in r²SCAN of a compound with moments on an open d shell can be several times too narrow."]}}